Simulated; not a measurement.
{"conductor": "RhSi (MnP type)", "space_group": "Pnma (62)", "shape": "a free-standing wire along [001]", "atoms_in_the_bare_cut's_repeat": "Rh13Si13", "nominal_diameter_nm_at_r²SCAN's_lattice": 0.84, "series": ["The wires of RhSi (MnP type) along [001]", "Conductors' bare wires of about 0.8 nm in diameter"], "about": "The ballistic conductance counts the channels that are open along the current, with the atoms at rest. It's the most that this perfect periodic structure could pass, with ideal contacts, and isn't a resistivity: a real line conducts far less once it's longer than a mean free path, and roughness can scatter its surface's states most.", "method": "Plane-wave PAW DFT in VASP, in r²SCAN, PBEsol, RPBE and PBEsol+SOC, at 450 eV, with the datasets Si and Rh_pv, about 11 Å of vacuum and no dipole correction. The structure is r²SCAN's, and in PBEsol and RPBE it's scaled evenly to that method's own bulk volume, without being relaxed again. PBEsol+SOC adds spin–orbit coupling to PBEsol's converged potential, without further self-consistency. The self-consistent run, which gives the work function, has a Gaussian smearing of 0.06 eV, and k-points that span 60 Å or more. In its fixed potential we took the bands and their slopes at 30 k-points in r²SCAN, on a mesh that is 3 times as fine near the Fermi level. Our own script then continued each level linearly across its cell of that mesh, found the chemical potential at 300 K, and averaged the number of open channels over the electrons' energies. The bulk's values are calculated likewise, along the same direction. The nominal diameter and cross-section are those of a cylinder that holds the conductor's atoms at the bulk's mean volume for an atom. The excess energy is at 0 K, over as much of the bulk crystal as its atoms make. 1 fΩ m² is 10⁻¹⁵ Ω m², and one quantum is 77.5 µS.", "structure_found_by": "Of the round cuts of about this diameter through the crystal, we took the one that breaks the fewest bonds for its girth and keeps near the formula, by a count of bonds and not by DFT. It keeps r²SCAN's bulk lattice along its axis, in the shortest repeat. PBEsol relaxed all its atoms, both as cut and from a shaken start with no symmetry. The shaken one ended no lower, to within 8 meV, so r²SCAN then relaxed the other. Longer repeats and other packings weren't searched, so it needn't be the lowest form, and a real wire might reconstruct or break up. r²SCAN's relaxation has 0.1 eV of smearing, and k-points that span 80 Å or more. With those it also tried a start with parallel moments and one with mixed signs. No moment of 0.1 μB stayed that lowers the cell by 3 meV, so the final runs start with no spin. r²SCAN was also searched again with its final run's settings, from parallel and mixed moments, and the lowest settled state is taken if it's over 3 meV lower, in that method alone and with no further relaxation.", "tests": "Our sums gave free electrons' exact conductance within 1% in one, two and three dimensions, but they can miscount at a node or a small gap, usually upwards, unless the mesh there is very fine. Several metals' bulk conductances are within about 1% of those that a second code, our DFT code, gave by another method, and CoSi's and CuAl2's within 3%. A finer mesh moved most tested bulks' by at most about 1%. In six wires, of Cu, Ru, Mo, NiAl, CoSi and NbAs, a cutoff of 600 eV, 5 Å more vacuum or denser k-points in the self-consistent run moved r²SCAN's conductance by at most 1.3%, its excess energy by 0.2% and its work function by 0.09 eV (2%). Two other settings matter more. ", "lab_check": "The conductance hasn't been checked against measurements. The work functions missed our check, on 24 clean faces of ten elements, in films of 1.5 nm or more, against Derry, Kern and Worth's recommended values (as arXiv:1902.07811 quotes them). On average r²SCAN's were 0.28 eV (5.9%) off, PBEsol's 0.20 eV (4.2%) and RPBE's 0.41 eV (8.7%), mostly too low, where our mark was 5%. Their changes between faces were 38 to 43% off, against a mark of 35%, though about 89% had the right sign.", "doubts": ["Some of these results are doubtful; see the notes after them."], "results": {"r²SCAN": {"ballistic_conductance_along": {"[001]": {"in_quanta_of_2e2_over_h": 4.19, "per_area_of_the_cross_section_per_fOhm_m2": 0.583, "the_bulk's_per_fOhm_m2": 0.239, "over_the_bulk's": 2.44, "quanta_with_the_chemical_potential_shifted_by_eV": {"-0.2": 2.6, "-0.1": 3.23, "+0.1": 2.22, "+0.2": 1.15}, "conductivity_over_the_bulk's_if_all_states_had_one_lifetime": 1.88}}, "density_of_states_at_the_chemical_potential_per_eV_and_atom_of_the_conductor": 0.767, "the_bulk's_density_of_states": 0.266, "work_function_eV": 4.67, "excess_energy_eV_per_atom": 0.878, "excess_energy_per_nominal_surface_J_m2": 2.17}, "PBEsol": {"lengths_scaled_by": 0.9957, "ballistic_conductance_along": {"[001]": {"in_quanta_of_2e2_over_h": 4.07, "per_area_of_the_cross_section_per_fOhm_m2": 0.571, "the_bulk's_per_fOhm_m2": 0.24, "over_the_bulk's": 2.38, "quanta_with_the_chemical_potential_shifted_by_eV": {"-0.2": 2.73, "-0.1": 3.03, "+0.1": 2.52, "+0.2": 1.24}, "conductivity_over_the_bulk's_if_all_states_had_one_lifetime": 1.87}}, "density_of_states_at_the_chemical_potential_per_eV_and_atom_of_the_conductor": 0.772, "the_bulk's_density_of_states": 0.284, "work_function_eV": 4.71, "excess_energy_eV_per_atom": 0.932, "excess_energy_per_nominal_surface_J_m2": 2.32}, "RPBE": {"lengths_scaled_by": 1.0105, "ballistic_conductance_along": {"[001]": {"in_quanta_of_2e2_over_h": 3.98, "per_area_of_the_cross_section_per_fOhm_m2": 0.542, "the_bulk's_per_fOhm_m2": 0.227, "over_the_bulk's": 2.38, "quanta_with_the_chemical_potential_shifted_by_eV": {"-0.2": 2.54, "-0.1": 2.87, "+0.1": 2.0, "+0.2": 1.21}, "conductivity_over_the_bulk's_if_all_states_had_one_lifetime": 1.8}}, "density_of_states_at_the_chemical_potential_per_eV_and_atom_of_the_conductor": 0.842, "the_bulk's_density_of_states": 0.3, "work_function_eV": 4.51, "excess_energy_eV_per_atom": 0.723, "excess_energy_per_nominal_surface_J_m2": 1.75}, "PBEsol+SOC": {"lengths_scaled_by": 0.9957, "ballistic_conductance_along": {"[001]": {"in_quanta_of_2e2_over_h": 3.65, "per_area_of_the_cross_section_per_fOhm_m2": 0.512, "the_bulk's_per_fOhm_m2": 0.236, "over_the_bulk's": 2.17, "quanta_with_the_chemical_potential_shifted_by_eV": {"-0.2": 2.47, "-0.1": 2.92, "+0.1": 2.22, "+0.2": 1.28}, "conductivity_over_the_bulk's_if_all_states_had_one_lifetime": 1.61}}, "density_of_states_at_the_chemical_potential_per_eV_and_atom_of_the_conductor": 0.739, "the_bulk's_density_of_states": 0.286}}, "agreement_on_the_conductance_per_area": {"[001]": {"range_across_methods_as_percent_of_their_mean": 13, "it_is": "above the bulk's in every method"}}, "inside_the_wire": {"about": "In r²SCAN. The shares of the conductance along [001] weigh each state by its projections on the atoms' spheres, which favour d orbitals.", "a_bond_joins_atoms_of_the_ideal_cut_within_A": 2.89, "percent_of_the_bulk's_bonds_lost": 28, "mean_change_in_a_bond's_length_percent": -0.6, "widest_distance_across_between_nuclei_A": 7.5, "percent_of_atoms_that_lost_a_bond": 73, "percent_of_the_conductance_on_those": 80}, "structure_in_r²SCAN": {"repeat_A": [[6.3818, 0.0, 0.0]], "currents'_directions": {"[001]": [1.0, 0.0, 0.0]}, "atoms_A": [["Rh", 4.435, 4.85, 8.584], ["Si", 0.791, 4.85, 9.752], ["Rh", 1.667, 6.806, 8.759], ["Rh", 1.667, 2.894, 8.759], ["Si", 2.375, 4.85, 7.496], ["Si", 5.955, 6.492, 7.644], ["Si", 5.955, 3.208, 7.644], ["Si", 3.593, 6.377, 10.418], ["Si", 3.593, 3.323, 10.418], ["Rh", 5.377, 4.85, 5.908], ["Rh", 5.299, 4.85, 11.277], ["Rh", 4.451, 1.91, 8.853], ["Rh", 4.451, 7.79, 8.853], ["Rh", 1.459, 6.4, 6.026], ["Rh", 1.459, 3.3, 6.026], ["Rh", 1.552, 6.233, 11.481], ["Rh", 1.552, 3.468, 11.481], ["Si", -0.307, 2.563, 10.386], ["Si", -0.307, 7.137, 10.386], ["Si", 3.005, 1.851, 6.951], ["Si", 3.005, 7.849, 6.95], ["Si", 3.264, 4.85, 12.429], ["Si", 3.554, 6.12, 5.072], ["Si", 3.553, 3.58, 5.072], ["Rh", 5.014, 2.059, 5.893], ["Rh", 5.015, 7.641, 5.893]]}, "notes_on_the_results": {"doubts": ["An atom moved by 1.2 Å from the ideal cut, so this has partly rebuilt itself, and may no longer have the named faces or the crystal's packing."]}, "run_times": ["r²SCAN relaxation of a bulk crystal, in VASP, 2 runs (8 atoms): 137 to 360 s each on 16 vCPUs (AMD EPYC).", "r²SCAN bands of a bulk crystal, in VASP (8 atoms): 3,902 s on 32 vCPUs (AMD EPYC).", "PBEsol relaxation of a bulk crystal, in VASP, 2 runs (8 atoms): 53 to 428 s each on 16 vCPUs (AMD EPYC).", "PBEsol bands of a bulk crystal, in VASP (8 atoms): 1,360 s on 32 vCPUs (Intel Xeon).", "RPBE relaxation of a bulk crystal, in VASP, 2 runs (8 atoms): 86 to 319 s each on 16 vCPUs (AMD EPYC).", "RPBE bands of a bulk crystal, in VASP (8 atoms): 1,220 s on 32 vCPUs (AMD EPYC).", "PBEsol bands with spin–orbit coupling of a bulk crystal, in VASP (8 atoms): 7,324 s on 32 vCPUs (Intel Xeon).", "PBEsol relaxation of a wire, in VASP, which ended unfinished, 2 runs (26 atoms): 1,493 to 1,847 s each on 32 vCPUs (AMD EPYC).", "PBEsol relaxation of a wire, in VASP, 2 runs (26 atoms): 766 to 914 s each on 32 vCPUs (AMD EPYC).", "r²SCAN relaxation of a wire, in VASP (26 atoms): 1,824 s on 32 vCPUs (AMD EPYC).", "r²SCAN single point of a wire, in VASP, 4 runs (26 atoms): 804 to 2,290 s each on 32 vCPUs (AMD EPYC).", "r²SCAN bands of a wire, in VASP (26 atoms): 1,123 s on 32 vCPUs (AMD EPYC).", "r²SCAN single point of a bulk crystal, in VASP (8 atoms): 232 s on 16 vCPUs (AMD EPYC).", "PBEsol bands of a wire, in VASP (26 atoms): 1,174 s on 32 vCPUs (AMD EPYC).", "PBEsol single point of a bulk crystal, in VASP (8 atoms): 118 s on 16 vCPUs (AMD EPYC).", "RPBE bands of a wire, in VASP (26 atoms): 949 s on 32 vCPUs (AMD EPYC).", "RPBE single point of a bulk crystal, in VASP (8 atoms): 117 s on 16 vCPUs (AMD EPYC).", "PBEsol bands with spin–orbit coupling of a wire, in VASP (26 atoms): 3,475 s on 32 vCPUs (AMD EPYC)."]}